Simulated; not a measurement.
{"subject": "ZnO with Hf on 6.25% of the Zn sites (2.6×10²¹ cm⁻³)", "series": ["Dopants on 6.25% of the Zn sites of ZnO (2.6×10²¹ cm⁻³)", "Hf on Zn in ZnO"], "host": {"name": "ZnO", "space_group": "P6_3mc", "conventional_vectors_ang": {"a": [3.235, 0.0, 0.0], "b": [-1.618, 2.802, 0.0], "c": [0.0, 0.0, 5.212]}, "about": "Its lattice was relaxed beforehand in our DFT code, with r²SCAN.", "conduction_edge_at": "Γ", "valence_edge_at": "Γ"}, "cell": {"about": "One neutral dopant in a periodic cell with the undoped lattice, so the dopants form an ordered array, all of them substitutional, with no pairs, clusters or compensating defects. It doesn't show whether so much can be dissolved, or how much of it would be active in a real sample. In particular, one neutral dopant can't form a negative DX centre by taking another's electron.", "formula": "Zn15O16Hf", "nearest_dopants_apart_ang": 6.5, "vectors_ang": [[6.471, 0.0, 0.0], [3.235, 5.604, 0.0], [0.0, 0.0, 10.423]]}, "structure": {"method": "r²SCAN in VASP 6.6.1 (our patched build), on a k-mesh of 4×4×4, shifted off Γ, with our own optimiser. PBEsol first relaxed 6 starts with no symmetry in a cell of 72 atoms: the dopant on its site, with its neighbours moved out or in, with a bond broken in either of two ways, and shaken. r²SCAN then relaxed the lowest few there, each with the symmetry that it nearly had, and the best once more with no symmetry and a bond stretched. That search was repeated in a cell of 32 atoms, where free electrons cost more, and its best form, if new, was tried too. The lowest, and up to five others that might be lower at this concentration, were then relaxed in this cell. A form with less symmetry is taken only if it's lower by about 0.03 eV. In r²SCAN, a dopant whose valence differs from the replaced atom's began with a moment, and unless one is given lost it, or was lower without it. A hybrid's own relaxation, which wasn't run, might trap a carrier that this leaves free.", "known_error": "The search can miss a lower form for a dopant with two or more spare electrons. ", "site": "Zn site, beside 4 O", "point_group": "3m", "keeps_the_site's_symmetry": true, "dopant's_move_ang": 0.33, "bonds_ang": ["O 1.976", "O 1.976", "O 1.976", "O 2.038", "O 2.204"], "the_replaced_atom's_bonds_ang": ["O 1.971", "O 1.971", "O 1.971", "O 1.978"], "atoms_near_the_dopant_ang": ["Hf 0.000 0.000 0.000", "O -1.693 -0.977 -0.287", "O 0.000 1.955 -0.287", "O 1.693 -0.977 -0.287", "O 0.000 0.000 2.038", "O 0.000 0.000 -2.204", "Zn 0.000 1.940 -2.424", "Zn 1.680 -0.970 -2.424", "Zn -1.680 -0.970 -2.424"], "other_forms": [{"energy_over_it_eV": 0.02, "site": "Zn site, beside 4 O", "point_group": "3m", "keeps_the_site's_symmetry": true, "dopant's_move_ang": 0.13, "bonds_ang": ["O 1.955", "O 1.963", "O 1.963", "O 1.963"]}], "notes": ["Another site or form lies close, and the other methods might prefer it."]}, "lattice_strain": {"method": "r²SCAN in VASP 6.6.1 (our patched build): the doped cell's stress, less the undoped cell's and corrected for the plane waves' cutoff and the forces left on its atoms, over the host's stiffness. This is the strain that would free the cell, to first order, averaged over the dopant's orientations. It includes the free carriers' own effect. The bands below are at the undoped lattice, and the gap's further change is the undoped host's under this strain, in r²SCAN.", "known_error": "Against measured lattices, for 17 dopants in Si, Ge, diamond, GaAs, GaSb and two oxides, the median error in the strain over the dopants' density was 0.25 Å³, or 9%, with every sign right, which passed our check. In those oxides, Nb's in SrTiO₃ was 1% too large, and Sn's in In₂O₃ 37% too small. It has no layered host.", "mean_linear_strain_percent": 1.2, "by_axis_percent": {"across c": 1.671, "along c": 0.26}, "linear_strain_over_the_dopants'_density_ang3": 4.54, "gap's_further_change_eV": -0.036}, "bands": {"method": "Each method is a self-consistent run in VASP 6.6.1 (our patched build) on the structure above, with a Gaussian smearing of 0.08 eV and no spin–orbit coupling. Our own script unfolds its orbitals by projecting them on the host's Bloch states. A doped cell's band edge is where most of the weight of the host's edge state has gone, so the dopant's own states may lie in the gap beyond it. Where the dopant splits degenerate states, an edge or valley is the mean of those that fold onto one k-point of the cell. Changes are from the same cell with no dopant, and an edge's own shift is against the mean potential at the cores of the host's atoms beyond the dopant's neighbours. A share on an atom is that of the weight within all the atoms' spheres. Carriers count as free where over half of their orbital (or 35%, if that gives a whole number of them) lies on the host's few states nearest the edge, or nearly all on its nearest dozen, and the edge itself holds some. Two filled orbitals that share one such state evenly count as one. The plane waves reach 430 eV, with the PAW files Hf_pv, O_GW and Zn_GW. The undoped host's Fermi surface for that many carriers comes from fine k-meshes of its primitive cell, in the same method, at 0 K, and gives the rigid bands' values. The unfolded band's shift and slope at one pair of k-points then give the values with the dopant, and those with the same carriers in a uniform background in its place. Those points lie away from the array's Bragg planes, on HSE06's surface for the nearest of 0.5, 1, 2 or 3 carriers in the cell. An ordered array also slows an orbital just by mixing in the host's states that it folds nearby, as a random alloy wouldn't. So the slope is divided by that which the same mixture of up to 14 of the nearest would have in the rigid bands. The Fermi level and the edges keep the array's repulsion between those states, except among nearly level ones, whose mean is taken. The optical mass is ne²/ε₀ωp², with ωp unscreened, so a measured plasma edge lies lower by about √ε∞. It has no enhancement by phonons. None of these functionals has the carriers' dynamical screening, which narrows a real doped crystal's gap, and only the hybrid has part of their exchange. The absorption edge is the lowest vertical transition that the carriers don't block, whether or not it's allowed, with no excitons or band tails. The band that holds no carriers is taken to shift as its edge does. The array folds host states near the conduction edge onto each other, and the dopant's self-consistent potential mixes them. The scattering potential is the root-mean-square matrix element between those that first become nearly level, about 1.05 eV from the edge and 0.60 Å⁻¹ apart, times the cell's volume. Where a second band is nearly level at the same wavevector, the mean includes the element with it too, which may be zero by symmetry. In the Born approximation the rate of scattering between them goes as its square. It isn't a mobility, and says nothing of scattering between other states. It's left out where the dopant mixes them strongly with further levels.", "known_error": "The masses missed our check against measured plasma energies: for 10 pairs of host and dopant, HSE06's median error was 32%, and the meta-GGAs' 19 to 34%. In HSE06, Mo in In₂O₃ got no mass, and counts as a miss. P in Ge was within 1%, Sn in In₂O₃ about 10% too light, C in GaAs 45% too heavy, and Nb in SrTiO₃ 65% too light. Two labs' masses for Al in ZnO themselves differ by a factor of 1.8. The rise of the absorption edge, or of the Fermi level over the valence edge, missed our check: for 10 donors in oxides and GaN, HSE06's was always above the measured one, by a median of 0.24 eV, or 82%, and the meta-GGAs' by 0.23 to 0.29 eV. It had the right order in 39 of the 41 pairs of one lab's samples that differ by over 0.05 eV. The gap's narrowing by carriers missed our check: for Si in β-Ga₂O₃ and Zn in GaAs, HSE06 gave only about 12% of that inferred from measurements, and the meta-GGAs about 5%. In our tests on F in ZnO and Al in Si, a cutoff of 620 eV with finer grids moved the meta-GGAs' change of gap, Fermi level and mass by at most 1%. For Al in 54 atoms of Si, a finer k-mesh moved HSE06's by 3%, 1% and under 1%. The array's shape matters. For 147 dopants in two shapes of cell, scaled to one concentration, r²SCAN's change of gap differed by a median of 0.012 eV (28% of it), and for one in ten by over 0.04 eV, or more than its own size. Between two shapes of cell, for 120 donors and acceptors in r²SCAN, the dopant's effect on the Fermi level differed by a median of 0.006 eV (2% of its depth), and for one in ten by over 0.04 eV (9%). Its effect on the mass differed by under 4% of the mass for nine in ten.", "HSE06, a screened hybrid": {"k_mesh": "3×3×3, through Γ", "spin": "It was run without spin.", "outcome": "Each dopant gives 2 free electrons to the host's conduction band, or 5.3×10²¹ cm⁻³.", "undoped_gap_eV": 2.514, "gap_change_eV": -0.545, "conduction_edge": {"shift_eV": -0.567, "weight_kept_percent": 93, "on_the_dopant_percent": 2.6}, "valence_edge": {"shift_eV": -0.022, "weight_kept_percent": 64, "on_the_dopant_percent": 0.1, "split_between": [{"shift_eV": -0.586, "weight_percent": 7}, {"shift_eV": -0.022, "weight_percent": 64}]}, "free_electrons": {"with_the_dopant": {"fermi_level_above_the_conduction_edge_eV": 2.415, "fermi_level_above_the_valence_edge_eV": 4.384, "absorption_edge's_rise_eV": 2.228, "optical_mass_in_electron_masses": 0.689, "unscreened_plasma_energy_eV": 3.25}, "undoped_in_a_uniform_background": {"gap_change_eV": -0.489, "fermi_level_above_the_conduction_edge_eV": 2.627, "absorption_edge's_rise_eV": 2.496, "optical_mass_in_electron_masses": 0.631, "unscreened_plasma_energy_eV": 3.4}, "undoped_with_rigid_bands": {"fermi_level_above_the_conduction_edge_eV": 2.43, "absorption_edge's_rise_eV": 2.788, "optical_mass_in_electron_masses": 0.667, "optical_mass_by_axis": {"across c": 0.682, "along c": 0.638}, "unscreened_plasma_energy_eV": 3.31, "states_at_the_fermi_level_per_eV_cm3": 4.8e+21}}, "band_at_the_fermi_surface": {"slope_over_the_undoped_band's": 0.97, "with_only_the_seven_nearest_put_down_to_the_array": 0.95, "with_the_array's_own_slowing": 0.86, "weight_kept_percent": 76, "on_the_dopant_percent": 3.9, "mostly_in_its_shell": "d", "on_the_replaced_atom_when_undoped_percent": 2.6}, "scattering_potential_for_electrons_eV_ang3": 52.0, "notes": ["The dopant's effect on the Fermi level's depth is uncertain. Against the uniform background it's -0.21 eV by the sampled k-points, but -0.17 eV by the two cells' own k-meshes, of a depth of 2.41 eV."]}, "r²SCAN, a meta-GGA": {"k_mesh": "6×6×6, shifted off Γ", "spin": "It was run without spin.", "outcome": "Each dopant gives 2 free electrons to the host's conduction band, or 5.3×10²¹ cm⁻³.", "undoped_gap_eV": 1.232, "gap_change_eV": -0.163, "conduction_edge": {"shift_eV": -0.16, "weight_kept_percent": 94, "on_the_dopant_percent": 2.6}, "valence_edge": {"shift_eV": 0.002, "weight_kept_percent": 64, "on_the_dopant_percent": 0.1, "split_between": [{"shift_eV": -0.555, "weight_percent": 8}, {"shift_eV": 0.002, "weight_percent": 64}]}, "free_electrons": {"with_the_dopant": {"fermi_level_above_the_conduction_edge_eV": 2.224, "fermi_level_above_the_valence_edge_eV": 3.294, "absorption_edge's_rise_eV": 2.405, "optical_mass_in_electron_masses": 0.773, "unscreened_plasma_energy_eV": 3.07}, "undoped_in_a_uniform_background": {"gap_change_eV": -0.115, "fermi_level_above_the_conduction_edge_eV": 2.436, "absorption_edge's_rise_eV": 2.665, "optical_mass_in_electron_masses": 0.705, "unscreened_plasma_energy_eV": 3.22}, "undoped_with_rigid_bands": {"fermi_level_above_the_conduction_edge_eV": 2.4, "absorption_edge's_rise_eV": 2.744, "optical_mass_in_electron_masses": 0.705, "optical_mass_by_axis": {"across c": 0.721, "along c": 0.675}, "unscreened_plasma_energy_eV": 3.22, "states_at_the_fermi_level_per_eV_cm3": 5.1e+21}, "rigid_bands'_change_with_spin_orbit_coupling": {"fermi_level's_depth_eV": 0.001, "optical_mass_percent": 0}}, "band_at_the_fermi_surface": {"slope_over_the_undoped_band's": 0.91, "with_only_the_seven_nearest_put_down_to_the_array": 0.9, "with_the_array's_own_slowing": 0.82, "weight_kept_percent": 76, "on_the_dopant_percent": 3.8, "mostly_in_its_shell": "d", "on_the_replaced_atom_when_undoped_percent": 2.5}, "scattering_potential_for_electrons_eV_ang3": 39.0, "notes": ["The dopant's effect on the Fermi level's depth is uncertain, as another method's note shows."]}, "TASK, a meta-GGA made for band gaps": {"k_mesh": "6×6×6, shifted off Γ", "spin": "It was run without spin.", "outcome": "Each dopant gives 2 free electrons to the host's conduction band, or 5.3×10²¹ cm⁻³.", "undoped_gap_eV": 2.068, "gap_change_eV": -0.382, "conduction_edge": {"shift_eV": -0.339, "weight_kept_percent": 93, "on_the_dopant_percent": 2.6}, "valence_edge": {"shift_eV": 0.043, "weight_kept_percent": 62, "on_the_dopant_percent": 0.1, "split_between": [{"shift_eV": -0.592, "weight_percent": 9}, {"shift_eV": 0.043, "weight_percent": 61}]}, "free_electrons": {"with_the_dopant": {"fermi_level_above_the_conduction_edge_eV": 2.206, "fermi_level_above_the_valence_edge_eV": 3.891, "absorption_edge's_rise_eV": 2.178, "optical_mass_in_electron_masses": 0.736, "unscreened_plasma_energy_eV": 3.15}, "undoped_in_a_uniform_background": {"gap_change_eV": -0.279, "fermi_level_above_the_conduction_edge_eV": 2.439, "absorption_edge's_rise_eV": 2.514, "optical_mass_in_electron_masses": 0.664, "unscreened_plasma_energy_eV": 3.31}, "undoped_with_rigid_bands": {"fermi_level_above_the_conduction_edge_eV": 2.375, "absorption_edge's_rise_eV": 2.729, "optical_mass_in_electron_masses": 0.667, "optical_mass_by_axis": {"across c": 0.683, "along c": 0.637}, "unscreened_plasma_energy_eV": 3.31, "states_at_the_fermi_level_per_eV_cm3": 4.8e+21}}, "band_at_the_fermi_surface": {"slope_over_the_undoped_band's": 0.91, "with_only_the_seven_nearest_put_down_to_the_array": 0.89, "with_the_array's_own_slowing": 0.78, "weight_kept_percent": 73, "on_the_dopant_percent": 4.0, "mostly_in_its_shell": "d", "on_the_replaced_atom_when_undoped_percent": 2.6}, "scattering_potential_for_electrons_eV_ang3": 49.0, "notes": ["The dopant's effect on the Fermi level's depth is uncertain. Against the uniform background it's -0.23 eV by the sampled k-points, but -0.27 eV by the two cells' own k-meshes, of a depth of 2.21 eV."]}, "LAK, a meta-GGA made for gaps and bonding": {"k_mesh": "6×6×6, shifted off Γ", "spin": "It was run without spin.", "outcome": "Each dopant gives 2 free electrons to the host's conduction band, or 5.3×10²¹ cm⁻³.", "undoped_gap_eV": 1.464, "gap_change_eV": -0.151, "conduction_edge": {"shift_eV": -0.142, "weight_kept_percent": 94, "on_the_dopant_percent": 2.7}, "valence_edge": {"shift_eV": 0.009, "weight_kept_percent": 63, "on_the_dopant_percent": 0.1, "split_between": [{"shift_eV": -0.56, "weight_percent": 8}, {"shift_eV": 0.009, "weight_percent": 63}]}, "free_electrons": {"with_the_dopant": {"fermi_level_above_the_conduction_edge_eV": 2.192, "fermi_level_above_the_valence_edge_eV": 3.505, "absorption_edge's_rise_eV": 2.384, "optical_mass_in_electron_masses": 0.766, "unscreened_plasma_energy_eV": 3.09}, "undoped_in_a_uniform_background": {"gap_change_eV": -0.065, "fermi_level_above_the_conduction_edge_eV": 2.4, "absorption_edge's_rise_eV": 2.679, "optical_mass_in_electron_masses": 0.695, "unscreened_plasma_energy_eV": 3.24}, "undoped_with_rigid_bands": {"fermi_level_above_the_conduction_edge_eV": 2.376, "absorption_edge's_rise_eV": 2.719, "optical_mass_in_electron_masses": 0.696, "optical_mass_by_axis": {"across c": 0.711, "along c": 0.668}, "unscreened_plasma_energy_eV": 3.24, "states_at_the_fermi_level_per_eV_cm3": 5e+21}}, "band_at_the_fermi_surface": {"slope_over_the_undoped_band's": 0.91, "with_only_the_seven_nearest_put_down_to_the_array": 0.89, "with_the_array's_own_slowing": 0.81, "weight_kept_percent": 76, "on_the_dopant_percent": 4.0, "mostly_in_its_shell": "d", "on_the_replaced_atom_when_undoped_percent": 2.6}, "scattering_potential_for_electrons_eV_ang3": 40.0, "notes": ["The dopant's effect on the Fermi level's depth is uncertain, as another method's note shows."]}, "agreement": "The methods agree on the number of free carriers. At the undoped lattice the gap narrows in HSE06, r²SCAN, TASK and LAK. Against the rigid bands', the optical mass changes by no more than 8% in HSE06, and rises in r²SCAN, TASK and LAK. That difference may be due to the correction for the array, rather than to the functionals."}, "run_times": ["PBEsol relaxation of a doped cell in VASP, 6 runs (72 atoms): 341 to 937 s each on 16 vCPUs (AMD EPYC, Intel Xeon).", "r²SCAN relaxation of a doped cell in VASP, 7 runs (32 to 72 atoms): 1,377 to 4,789 s each on 32 vCPUs (AMD EPYC).", "PBEsol relaxation of a doped cell in VASP, 6 runs (32 atoms): 132 to 342 s each on 8 vCPUs (AMD EPYC).", "r²SCAN relaxation of a doped cell in VASP, 5 runs (32 atoms): 164 to 2,148 s each on 16 vCPUs (AMD EPYC, Intel Xeon).", "r²SCAN bands of the doped cell in VASP (32 atoms): 723 s on 16 vCPUs (Intel Xeon).", "r²SCAN stress of the doped cell in VASP (32 atoms): 1,195 s on 16 vCPUs (Intel Xeon).", "r²SCAN stress of the undoped cell in VASP (32 atoms): 1,227 s on 16 vCPUs (AMD EPYC).", "r²SCAN bands of the undoped cell in VASP (32 atoms): 499 s on 16 vCPUs (AMD EPYC).", "r²SCAN bands of the undoped cell with carriers in a uniform background in VASP (32 atoms): 356 s on 16 vCPUs (AMD EPYC).", "TASK bands of the doped cell in VASP (32 atoms): 784 s on 16 vCPUs (Intel Xeon).", "TASK bands of the undoped cell in VASP (32 atoms): 762 s on 16 vCPUs (AMD EPYC).", "TASK bands of the undoped cell with carriers in a uniform background in VASP (32 atoms): 523 s on 16 vCPUs (AMD EPYC).", "LAK bands of the doped cell in VASP (32 atoms): 734 s on 16 vCPUs (Intel Xeon).", "LAK bands of the undoped cell in VASP (32 atoms): 475 s on 16 vCPUs (AMD EPYC).", "LAK bands of the undoped cell with carriers in a uniform background in VASP (32 atoms): 562 s on 16 vCPUs (AMD EPYC).", "HSE06 bands of the doped cell in VASP (32 atoms): 3,230 s on 32 vCPUs (Intel Xeon).", "HSE06 bands of the undoped cell in VASP (32 atoms): 2,318 s on 32 vCPUs (Intel Xeon).", "HSE06 bands of the undoped cell with carriers in a uniform background in VASP (32 atoms): 2,383 s on 32 vCPUs (AMD EPYC)."]}